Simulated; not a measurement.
{"formula": "Cs2PbPdCl6", "space_group": "Fm-3m", "property": "relaxed structure and formation energy", "method": {"name": "r²SCAN+rVV10", "program": "dft"}, "notes": ["A learned potential took the relaxation's first steps, and DFT finished it. No distortion of lower symmetry was looked for, except any that an order of spins or orbitals brings, so the crystal may be unstable against one.", "The values with spin–orbit coupling rest on a further run, with no atom moved and the spins started along c. All the others leave it out. In our tests on four compounds of Pb, formation energies lay 0.12 eV per atom below measured enthalpies on average without the coupling, and 0.03 below with it.", "The hull is built from a list of measured and predicted phases of these elements, in the same method. Most of those were relaxed by a learned potential and then loosely by DFT, which in a few left the potential's cell as it was.", "In our tests the cohesive energies of 22 transition metals missed by 0.4 eV per atom on average, and a compound carries its elements' errors in proportion.", "Without spin–orbit coupling, which lowers free atoms of Tl, Pb, Bi and Po, the cohesive energy is too high.", "The formation energy is relative to bcc Cs, fcc Pb, fcc Pd (ferromagnetic in r²SCAN+rVV10, unlike the real metal; the moments lower that metal by about 10 meV per Pd atom) and Cl₂ molecules.", "Our list of phases has no other structure of this formula, so none was compared.", "Its gap is called direct or indirect in the zone of the magnetic cell, which is twice as large as the crystal's primitive cell and folds its bands.", "Without a U, the gap in r²SCAN+rVV10 of a compound with moments on an open d shell can be several times too narrow.", "r²SCAN+rVV10 can choose the wrong magnetic order, or give one to a crystal that really has none."], "values": {"formation_energy_eV_per_atom": -1.614, "energy_above_hull_meV_per_atom": 24, "cohesive_energy_eV_per_atom": 3.31, "band_gap_eV": 0.7, "gap_is_direct": false, "least_direct_gap_eV": 0.73, "density_g_per_cm3": 4.44, "volume_Å3_per_atom": 29.65, "magnetic_order": "antiferromagnetic", "kind_of_order_is_decided_in_this_method": true, "net_moment_μB_per_formula_unit": 0.0, "formation_energy_with_spin_orbit_eV_per_atom": -1.586, "band_gap_with_spin_orbit_eV": 0.61, "dimensions_of_bonding": 3, "is_polar": false, "nearest_neighbours_Å": {"Pd–Cl": 2.5, "Pb–Cl": 2.79, "Cs–Cl": 3.75}, "neighbours": {"Cs": "12 Cl at 3.75 Å [CsCl₁₂ cuboctahedron]", "Pb": "6 Cl at 2.79 Å [PbCl₆ octahedron]", "Pd": "6 Cl at 2.50 Å [PdCl₆ octahedron]", "Cl": "1 Pd at 2.50 Å, 1 Pb at 2.79 Å (Pd–Cl–Pb 180°) and 4 Cs at 3.75 Å"}, "lowest_mixture_of_other_formulas": [{"formula": "CsPdCl3", "space_group": "Pm-3m", "share_of_atoms": 0.5, "formation_energy_eV_per_atom": -1.44, "structure_is_from": "the Materials Project"}, {"formula": "CsPb2Cl5", "space_group": "I4/mcm", "share_of_atoms": 0.343, "formation_energy_eV_per_atom": -1.71, "structure_is_from": "the Materials Project"}, {"formula": "Cs4PbCl6", "space_group": "R-3c", "share_of_atoms": 0.157, "formation_energy_eV_per_atom": -2.113, "structure_is_from": "the Materials Project"}], "energy_above_that_mixture_meV_per_atom": 24}, "structure": {"cell": {"a": 10.586}, "sites": [["Cs", "8c", 0.25, 0.25, 0.25], ["Pb", "4a", 0, 0, 0], ["Pd", "4b", 0.5, 0.5, 0.5], ["Cl", "24e", 0.2636, 0, 0]], "relaxed_in": "r²SCAN+rVV10", "before_relaxation": {"source": "a calculated one from the Open Quantum Materials Database", "space_group": "Fm-3m", "cell": {"a": 10.672}, "sites": [["Cs", "8c", 0.25, 0.25, 0.25], ["Pb", "4a", 0, 0, 0], ["Pd", "4b", 0.5, 0.5, 0.5], ["Cl", "24e", 0.2636, 0, 0]]}}, "notes_on_the_results": {"notes": ["Through its 6 Cl, Pb shares corners with 6 Pd. Through its 6 Cl, Pd shares corners with 6 Pb. That count leaves out Cs.", "Spin–orbit coupling changes the gap by at most a third, and on average narrows the direct gaps by under a third of the least one, so the bands are taken not to be inverted by it."], "on_the_method": {"known_error": "On compounds with a large volume per atom in our tests, it missed measured formation enthalpies by 0.06 eV per atom and volumes by 1.7% on average. Its competing phases and elements may have used any of our builds. Put on one zero, their energies agreed within 0.13 meV per atom in nine of ten, but about one magnetic run in fifty ended in another state."}}, "run_times": {"relaxation_and_ground_state": ["The learned potential PET-MAD, first guess at the structure, which DFT may not use (10 atoms): 12 s on 4 vCPUs (AMD EPYC).", "r²SCAN+rVV10 single point, 5 runs (10 atoms): from 7 s (5×5×5 k-mesh, light settings) to 12 s (128 k-points, spin-polarised, light settings) on 4 vCPUs (Intel Xeon), summing to 50 s.", "r²SCAN+rVV10 single point, 5 runs (spin-polarised): from 8 s (20 atoms, 64 k-points, light settings) to 18 s (20 atoms, 64 k-points) on 16 vCPUs (Intel Xeon), summing to 60 s.", "r²SCAN+rVV10 relaxation, 3 runs (spin-polarised): from 9 s (10 atoms, 4×4×4 k-mesh, 3 steps) to 15 s (20 atoms, 32 k-points, 4 steps) on 16 vCPUs (Intel Xeon), summing to 35 s.", "r²SCAN+rVV10 single point with band energies, 3 runs (20 atoms, spin-polarised): from 15 s (25 k-points, bands at 9 k-points) to 34 s (64 k-points, bands at 41 k-points) on 16 vCPUs (Intel Xeon), summing to 77 s.", "r²SCAN+rVV10+SOC single point with band energies, 2 runs (20 atoms, 25 k-points): 37 s (bands at 9 k-points) and 83 s (with a search for the band edges over many further k-points) on 16 vCPUs (Intel Xeon).", "Together these used 82 vCPU-minutes."]}}